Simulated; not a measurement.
{"formula": "SnGe2F6", "space_group": "C2/c", "property": "band gap under pressure", "method": {"name": "r²SCAN+rVV10, from cells of slightly less and more volume with the shape and atoms relaxed, at 0 K", "program": "dft", "known_error": "In our tests of r²SCAN on nine mostly stiff crystals without moments, the gap's dE/d ln V was on average 1.0 eV from the measured one and its dE/dP 7 meV per GPa, though a soft crystal's error per GPa can be many times that."}, "notes": ["Its molecules, chains or layers are only weakly bound to one another, so the modulus, and any slope per GPa, is rough.", "The slopes leave out spin–orbit coupling, which can change them.", "The remaining notes are on the crystal's structure and ground state.", "The gap of a halide in r²SCAN+rVV10 is typically 25 to 35% too narrow, by our tests."], "caution": "The crystal's structure or ground state is in some doubt; see the notes after the results.", "values": {"gap_slope_with_pressure_meV_per_GPa": -250, "gap_slope_with_log_volume_eV": 3.05, "least_direct_gap_slope_with_log_volume_eV": 2.77, "hydrostatic_bulk_modulus_GPa": 12.2}, "structure": {"cell": {"a": 10.652, "b": 9.67, "c": 7.577, "beta": 132.75}, "sites": [["Sn", "4e", 0, 0.1089, 0.25], ["Ge", "8f", 0.1555, 0.3749, 0.0901], ["F", "8f", 0.1058, 0.0701, 0.7139], ["F", "8f", 0.2062, 0.4032, 0.3788], ["F", "8f", 0.2293, 0.1965, 0.183]], "relaxed_in": "r²SCAN+rVV10", "starting_structure": "a calculated one from the Alexandria database"}, "ground_state": {"method": "r²SCAN+rVV10", "program": "dft", "energy_above_hull_meV_per_atom": 81, "band_gap_eV": 3.85, "band_gap_with_spin_orbit_eV": 3.83, "magnetic_order": "none"}, "notes_on_the_results": {"notes": ["With 2% less and more volume (steps of 0.02 in ln V), and the shape and atoms relaxed, the pressure changes by +0.31 and −0.17 GPa, which is a bulk modulus of 12.2 GPa. Each 1% of volume changes a by 0.64%, b by −0.10% and c by 0.97%, and the angles too.", "The r²SCAN+rVV10 gap changes by −59 meV when squeezed and by +63 meV when stretched, so dE/d ln V is 3.05 eV and dE/dP is −249.5 meV per GPa.", "The least direct gap changes by −54 meV when squeezed and by +57 meV when stretched, so its dE/d ln V is 2.77 eV and its dE/dP is −227.1 meV per GPa.", "The remaining notes are on the crystal's structure and ground state.", "Started from a learned potential's guess instead, DFT relaxes the crystal into another form, with space group C2/c and 17.38 Å³ per atom, which is 10 meV per atom lower, and which the energy above the hull doesn't count."]}, "run_times": {"this_property": ["r²SCAN+rVV10 relaxation in a fixed cell, 9 runs (18 atoms, 144 k-points): from 12 s (1 step) to 31 s (6 steps) on 16 vCPUs (AMD EPYC), summing to 3.5 min.", "r²SCAN+rVV10 single point with band energies, 3 runs (18 atoms, 32 k-points, bands at 28 k-points): 7 to 8 s each on 16 vCPUs (AMD EPYC), summing to 22 s.", "Together these used 62 vCPU-minutes."]}}